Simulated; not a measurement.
{"formula": "Si5O(PO4)6", "space_group": "R-3", "property": "point defect", "of": {"defect": "Si vacancy", "site": ["Si", "6c", 0, 0, 0.1799]}, "method": {"name": "r²SCAN supercell at one k-point, searched from several starting structures in PBEsol, corrected for its size, and set against HSE06's band edges", "program": "VASP 6.6.1, with our DFT code for the band edges and the permittivity, and pydefect 0.10.1 for the correction"}, "notes": ["Each charge's spin was chosen at a k-point that splits degenerate levels, and in PBEsol unless another came close there, so a higher one may be the true one. Only the nearest neighbours are listed, so longer bonds may be left out.", "The remaining notes are on the crystal's structure and ground state.", "The gap in r²SCAN is typically 20 to 30% too narrow, by our tests."], "caution": "Some of these results are doubtful; see the notes after them.", "values": {"stable_charges": null, "transition_levels": null, "formation_energy_with_fermi_level_at_valence_band_top_eV": null, "formation_energy_with_fermi_level_in_mid_gap_eV": null}, "structure": {"cell": {"a": 7.868, "c": 24.196}, "sites": [["Si", "3a", 0, 0, 0], ["Si", "6c", 0, 0, 0.1799], ["Si", "6c", 0, 0, 0.4342], ["P", "18f", 0.0191, 0.2856, 0.9075], ["O", "3b", 0, 0, 0.5], ["O", "18f", 0.0206, 0.8188, 0.4101], ["O", "18f", 0.0647, 0.2092, 0.9593], ["O", "18f", 0.0804, 0.8742, 0.7783], ["O", "18f", 0.0828, 0.87, 0.1374]], "relaxed_in": "r²SCAN", "starting_structure": "a calculated one from the Materials Project"}, "ground_state": {"method": "r²SCAN", "program": "our DFT code", "energy_above_hull_meV_per_atom": 0, "magnetic_order": "none"}, "notes_on_the_results": {"notes": ["Charges from +2 to −4 were calculated, in a supercell of 108 atoms whose images lie 9.3 Å apart. There, at one mean-value k-point, away from Γ, VASP relaxed 61 defect structures with PBEsol, and then, with r²SCAN, the best at each charge that the defect held. A relaxation stops, often at its first step in the second functional, once it is predicted to gain under 4 meV more in the first or 8 meV in the second, and that gain is counted. One that runs out of steps may have up to 50 meV left. The size correction (after Kumagai and Oba) uses a static permittivity of 5.0 to 5.4 by axis. Of three sites it is on the one that is lowest at a charge of −4, by 1.88 and 3.23 eV in PBEsol. Its other charges were started only there, and on another site its levels may differ.", "The band edges are HSE06's, by our DFT code, 7.8 eV apart. Aligned by the mean electrostatic potential, HSE06's valence-band top lies 0.90 eV below r²SCAN's, and its conduction-band bottom 0.26 eV above r²SCAN's, whose gap is 6.69 eV with the supercell's settings. Unless it is said below, a deep level stays put while those edges move, so its depth changes by that edge's shift.", "The defect's levels aren't settled, since at a charge of +2 the whole cell rearranged. Started from the same rearrangement, the perfect supercell gains nothing that matters in PBEsol, so the rearrangement is the defect's own, and reaches too far for this cell.", "The study goes on without counting those runs of the defect, so none of the numbers below is settled. As the Fermi level rises through the gap, the defect's charge goes from +2 to −2, then −3, then −4. (+2/−2) isn't settled: at a charge of +1, its electron might trap itself in so polar a crystal, and no distortion that would trap it was calculated. The charge of +2 may not be stable at all, since the state at a charge of −1 may lie lower. The charge of −2 may not be stable at all, since the state at a charge of +1 may lie lower. (−2/−3) isn't settled: it comes out 1.92 eV above the valence-band top and 5.93 eV below the conduction-band bottom, but would move towards the trapped hole's level by as much as that one is too deep. The crossing (−2/−4) doesn't depend on that, and lies 3.40 eV above the valence-band top. (−3/−4) lies 4.89 eV above the valence-band top and 2.96 eV below the conduction-band bottom: its hole traps itself on a single O (one with 1 P neighbour). That comes from the closed shell's own orbital, counted from the band edge, which avoids the self-interaction that spreads such a carrier. This level moves with that edge, so HSE06's shift is no part of its depth.", "At a charge of −4, one O atom nearby moves 1.1 Å away from the site, and then has 1 P at 1.54 Å and 1 Si at 1.84 Å, while 5 other O atoms move 0.7 to 1.1 Å away from the site. At a charge of −2, with two unpaired electrons and 79% of the atoms' spin on five O, one O atom nearby moves 1.1 Å away from the site, and then has 1 P at 1.54 Å and 1 Si at 1.87 Å, while one other O atom moves 0.7 Å away from the site. At a charge of +2, one O atom nearby moves 1.5 Å, and then has 1 O at 1.49 Å and 1 P at 1.62 Å, while 4 other O atoms move 0.8 to 1.4 Å, and 6 atoms have between them formed 3 O–O bonds of 1.49 Å. At a charge of −3 the defect has the trapped hole. 81% of its orbital is on one O, with 9% on another O nearby. The first O's bond to P, of 1.44 Å, lengthens by 0.10 Å.", "Formation energy, not settled: 4.91 eV with the Fermi level in mid-gap (8.00 eV at the valence-band top and −9.81 eV at the conduction-band bottom), under the conditions of growth that favour the defect most, with a chemical potential, counted from the element at 0 K, of −7.04 eV for Si, in equilibrium with O₂ gas at 1000 K and 1 bar and solid SiP₂O₇ from the Materials Project. Under the conditions that favour it least, it costs 4.43 eV more. Where the energy is below zero, the defect would form until it had moved the Fermi level.", "At a charge of −3 the defect can capture an electron from the conduction-band bottom, which frees 2.96 eV. Its luminescence isn't settled, since its levels aren't, so these numbers are only for information. The atoms then move, by 2.6 amu^½ Å in mass-weighted distance, and give 1.59 eV to phonons, so the emission peaks at 1.37 eV. Of that relaxation, 0.41 eV is the correction for the cell's size, mostly for the ions' polarisation beyond it. The motion and its forces are only those within the cell. By the forces that set off that motion, the phonons' mean energy is 108 meV, and so the Huang–Rhys factor is 15. That makes the band 0.98 eV wide at half its height in the cold, and 0.99 eV at 300 K. The two states' parabolas cross 0.30 eV up, which is the classical barrier to capture without light. Any error in HSE06's gap passes into these energies.", "At a charge of +2 at least one starting structure didn't settle, or rearranged the whole cell, and is left out. At a charge of −2 or above, the vacancy's holes can bond the anions around it in many ways. So further starting structures brought those anions together, or moved one towards the empty site. The most promising new structures, if any, were also relaxed in r²SCAN, and count where it finds them clearly lower. A still lower one isn't ruled out.", "These further numbers aren't settled. Another state at a charge of +2 isn't counted, since the whole cell rearranged. States at a charge of +1, 0 and −1 aren't counted, since this method can't put a further, loosely held hole on the same footing as the trapped first one. If they are counted, then by r²SCAN's own states, at +2, +1, 0, −1, −2, −3 and −4, without the trapped one, (+2/+1) lies 0.93 eV above the valence-band top, (+1/0) lies 1.29 eV above the valence-band top, (0/−1) lies 1.99 eV above the valence-band top, (−1/−3) lies 2.86 eV above the valence-band top and the metastable (−1/−2) lies 2.87 eV above the valence-band top."], "on_the_method": {"known_error": "This sort of defect wasn't checked systematically, but donors' levels deeper than 0.1 eV were 0.4 eV from measured ones on average, and anion vacancies' 0.6 eV; formation energies were 0.5 eV off for Schottky and Frenkel pairs, nearly all in halides, and a like calculation of neutral oxygen vacancies was 0.8 eV off."}}, "run_times": {"this_property": ["Our DFT code, r²SCAN single point (36 atoms, 25 k-points): 10 s on 4 vCPUs (AMD EPYC).", "Our DFT code, HSE06 single point with band energies (36 atoms, 16 k-points, bands at 1 k-point): 66 s on 16 vCPUs (AMD EPYC).", "Our DFT code, r²SCAN single point with band energies (36 atoms, 4×4×4 k-mesh, bands at 4 k-points): 8 s on 16 vCPUs (AMD EPYC).", "Our DFT code, r²SCAN DFPT Γ-point phonons, permittivity and Born charges with their ground state (36 atoms, 25 k-points, further k-points of its own for the field's response): 82 s on 16 vCPUs (AMD EPYC).", "pydefect, finite-size charge corrections, 64 runs: 2 to 5 s each on 4 vCPUs, summing to 2.9 min.", "Its runs, timed or not, include those on the perfect crystal, and any on an element, but not those behind its hull of competing phases."]}}